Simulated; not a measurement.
{"formula": "ErNiSn", "space_group": "Pnma", "property": "Bader charges", "method": {"name": "r²SCAN, with Bader's analysis of the density", "program": "our DFT code", "known_error": "In our tests on ten compounds of lanthanides with 4f in the core, our DFT code's charge on the lanthanide was 0.03 to 0.08 e higher than VASP's, and no other element's differed by more."}, "notes": ["A Bader charge is not an oxidation state: in a salt it's usually smaller, and in an alloy it also counts how the atoms share the space.", "Our own script averages the atoms' charges, and gives any maximum of the density on a bond between two like atoms of a non-metal or metalloid to those atoms.", "Electrons between the atoms, as in an electride, count as an atom's unless the density has a maximum there.", "The values leave out spin–orbit coupling.", "The remaining notes are on the crystal's structure and ground state.", "Er is calculated as trivalent, with its 4f electrons held in the core, so their moment and levels are left out. Its PAW file is pslibrary's, regenerated with an added f projector that was set by agreement with VASP.", "The ground state's values with spin–orbit coupling are our DFT code's without it, plus the changes that VASP finds in r²SCAN, since our DFT code can't add it with our PAW files that hold 4f electrons in the core."], "caution": "The crystal's structure or ground state is in some doubt; see the notes after the results.", "structure": {"cell": {"a": 7.029, "b": 4.426, "c": 7.588}, "sites": [["Er", "4c", -0.0134, 0.25, 0.2032], ["Ni", "4c", 0.2011, 0.25, 0.5842], ["Sn", "4c", 0.3092, 0.25, 0.9129]], "relaxed_in": "r²SCAN", "starting_structure": "a measured one from the Crystallography Open Database"}, "values": {"mean_charges_e": {"Er": 1.55, "Ni": -0.86, "Sn": -0.69}, "mean_basin_volumes_Å3": {"Er": 16.3, "Ni": 18.0, "Sn": 24.7}}, "ground_state": {"method": "r²SCAN", "program": "our DFT code", "energy_above_hull_meV_per_atom": 0, "magnetic_order_without_4f_moments": "none"}, "notes_on_the_results": {"notes": ["The remaining notes are on the crystal's structure and ground state.", "Learned potentials relaxed some other structures of this formula and put them higher, and DFT didn't calculate them, so one may still be lower."]}, "run_times": {"this_property": ["Our DFT code, r²SCAN single point with Bader charges (12 atoms, 400 k-points): 21 s on 16 vCPUs (AMD EPYC)."]}}